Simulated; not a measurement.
{"formula": "La5InGa4", "space_group": "P4/mmm", "property": "orbital make-up of the electronic states", "method": {"name": "r²SCAN, with Löwdin's projections of the states", "program": "our DFT code", "known_error": "In our tests on 61 crystals, our DFT code and VASP agreed within 0.05 eV on a centre and 1 point on a share nine times in ten, but another choice of orbitals often changes a share by 10 to 60% of itself, and typically moves a centre by 0.1 eV, or by 0.3 for an early metal's d and 0.7 for a metal's p."}, "notes": ["Our DFT code projects the states on free atoms' orbitals, made orthogonal by Löwdin's method, and our own script averages over energy, so counts and shares are approximate.", "A shell's centre is the mean energy of the middle 80% of its filled states, over all its element's atoms, and its marks are the means around their 10% and 90% points. Its count includes its share of the bonds, so a formally empty shell has one too.", "Energies are from the Fermi level, and states are counted down to −12 eV, or −17 for La 5d, In 5s, In 5p, Ga 4s and Ga 4p. A shell may have gaps between its marks, so its centre is a mean and needn't be a level. Weight in a distant band can pull a mark far out, and the centre too.", "Densities of states are of both spins, and are converged to about 5%, except beside narrow peaks and in dips. Those at the Fermi level are averaged over about 0.1 eV, so beside a steep edge they take in its tail.", "The rest of the states lies in shells that aren't named, such as most elements' outer s, or in no orbital, as between the atoms. Most metals' empty p shells aren't projected on, so their neighbours' counts and shares take in part of that weight.", "The d shell of La is wide enough to take in part of the neighbours' states, so its weight in the filled states and at the Fermi level can be too high.", "The f shell of La is empty in the free atom, so its count is mixed in from other states, and its weight in the filled states and at the Fermi level depends much on the projection.", "These states are calculated without spin–orbit coupling, which would split In 5p."], "structure": {"cell": {"a": 3.79, "c": 19.229}, "sites": [["La", "1a", 0, 0, 0], ["La", "2g", 0, 0, 0.194], ["La", "2g", 0, 0, 0.3895], ["In", "1d", 0.5, 0.5, 0.5], ["Ga", "2h", 0.5, 0.5, 0.0968], ["Ga", "2h", 0.5, 0.5, 0.292]], "relaxed_in": "r²SCAN", "starting_structure": "a calculated one from the Alexandria database"}, "values": {"filled_shells": {"La 5d": {"electrons_per_atom": 2.2, "centre_eV": -1.89, "lower_mark_eV": -5.8, "upper_mark_eV": -0.3}, "La 4f": {"electrons_per_atom": 0.2, "centre_eV": -1.0, "lower_mark_eV": -3.5, "upper_mark_eV": -0.2}, "In 5s": {"electrons_per_atom": 1.2, "centre_eV": -5.3, "lower_mark_eV": -6.2, "upper_mark_eV": -3.4}, "In 5p": {"electrons_per_atom": 1.9, "centre_eV": -1.42, "lower_mark_eV": -3.8, "upper_mark_eV": -0.4}, "Ga 4s": {"electrons_per_atom": 1.2, "centre_eV": -5.89, "lower_mark_eV": -6.6, "upper_mark_eV": -4.3}, "Ga 4p": {"electrons_per_atom": 1.9, "centre_eV": -1.43, "lower_mark_eV": -3.3, "upper_mark_eV": -0.4}}, "states_at_the_fermi_level_per_eV_per_atom": 0.46, "mean_states_per_eV_per_atom_in_ranges_from_the_fermi_level": {"−1.5 to 0 eV": 0.76, "−0.3 to 0 eV": 0.67, "0 to 0.3 eV": 0.35, "0 to 1.5 eV": 1.07}, "shares_at_the_fermi_level_percent": {"La 5d": 59, "Ga 4p": 21, "La 4f": 7, "In 5p": 6, "Ga 4s": 3, "In 5s": 1, "the rest": 3}, "states_at_the_fermi_level_per_eV_per_atom_of_its_element": {"La 5d": 0.54, "La 4f": 0.065, "In 5s": 0.033, "In 5p": 0.29, "Ga 4s": 0.033, "Ga 4p": 0.24}}, "ground_state": {"method": "r²SCAN", "program": "our DFT code", "energy_above_hull_meV_per_atom": 60, "magnetic_order": "none"}, "notes_on_the_results": {"notes": ["Within 1.5 eV of the Fermi level the density of states, per eV and atom and averaged over about 0.1 eV, is highest (1.93) at +0.95 eV. Within 1.5 eV of the Fermi level it is lowest (0.33) at +0.30 eV."]}, "run_times": {"this_property": ["Our DFT code, r²SCAN single point with density of states (10 atoms, 243 k-points, 1,156-point k-mesh for the density of states): 22 s on 16 vCPUs (AMD EPYC)."]}}